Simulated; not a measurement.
{"formula": "Sc5CuAu4", "space_group": "P4/mmm", "property": "plasma frequency and Fermi velocity", "method": {"name": "r²SCAN", "program": "The DFT code and BoltzTraP2 26.3.1", "known_error": "In our tests on 28 metals, its plasma frequencies missed the measured ones by 13% in the median and were mostly too high, most of all in the magnets Fe and FeSn, at 1.7 and 2.6 times the measured."}, "notes": ["BoltzTraP2 interpolated the bands from 1810 irreducible k-points. The sums over the Fermi surface are at 300 K, without spin–orbit coupling. The plasma frequency is Drude's, unscreened. All electrons are taken to have one mean free path λ, which isn't calculated. Correlations that make electrons heavier are left out."], "values": {"plasma_frequency_eV": 5.15, "rms_fermi_velocity_1e5_m_per_s": 5.73, "resistivity_times_mean_free_path_1e-16_ohm_m2": 11.0, "lowest_plasma_frequency_eV": 4.23, "highest_plasma_frequency_eV": 5.55, "resistivity_times_mean_free_path_along_best_axis_1e-16_ohm_m2": 9.55, "resistivity_times_mean_free_path_along_worst_axis_1e-16_ohm_m2": 16.0}, "structure": {"cell": {"a": 3.353, "c": 16.821}, "sites": [["Sc", "1a", 0, 0, 0], ["Sc", "2g", 0, 0, 0.2035], ["Sc", "2g", 0, 0, 0.4067], ["Cu", "1d", 0.5, 0.5, 0.5], ["Au", "2h", 0.5, 0.5, 0.1029], ["Au", "2h", 0.5, 0.5, 0.3057]], "relaxed_in": "r²SCAN", "starting_structure": "a calculated one from the Alexandria database"}, "ground_state": {"method": "r²SCAN", "program": "dft", "energy_above_hull_meV_per_atom": 8, "magnetic_order": "none"}, "notes_on_the_results": {"notes": ["The plasma frequency is 5.55 eV in the ab plane and 4.23 along c, with a root mean square of 5.15. On their own k-mesh, these sums have 0.58 states per eV and atom at the Fermi level.", "The resistivity times λ is 9.55 × 10⁻¹⁶ Ω m² in the ab plane and 16.0 along c, with a harmonic mean of 11.0."]}, "run_times": {"this_property": ["r²SCAN single point with band energies (10 atoms, 288 k-points, bands at 56 k-points): 19 s on 4 vCPUs (AMD EPYC).", "r²SCAN single point with band energies, 9 runs (10 atoms, 288 k-points): from 13 s (bands at 128 k-points) to 30 s (bands at 905 k-points) on 16 vCPUs (AMD EPYC), summing to 3.0 min.", "BoltzTraP2, band interpolation and Boltzmann transport, 5 runs (10 atoms, 9 bands): from 7 s (56 irreducible k-points) to 23 s (1,810 irreducible k-points) on 4 vCPUs (AMD EPYC), summing to 60 s.", "Together these used 52 vCPU-minutes."]}}